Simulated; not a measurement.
{"formula": "ScAuSi", "space_group": "P-6m2", "property": "electric field gradients and quadrupole couplings", "method": {"name": "r²SCAN", "program": "dft", "known_error": "These runs use's own PAW data, which differ from the ground state's."}, "notes": ["The gradients are for atoms at rest. Vzz is the tensor's principal value of largest size. A coupling is the size of eQVzz/h, for the isotope's tabulated quadrupole moment Q (Stone, IAEA, INDC(NDS)-0833, 2021). A site's number counts its element's sites in the structure's order.", "Spin–orbit coupling is left out, which can move the gradients at and beside Au. In our tests it moved some heavy elements' by next to nothing, and Bi's in Bi₂Se₃ by over half."], "caution": "Some of these results are doubtful; see the notes after them.", "structure": {"cell": {"a": 4.222, "c": 6.87}, "sites": [["Sc", "1a", 0, 0, 0], ["Sc", "1b", 0, 0, 0.5], ["Au", "2h", "1/3", "2/3", 0.2146], ["Si", "2i", "2/3", "1/3", 0.296]], "relaxed_in": "r²SCAN", "starting_structure": "a measured one from the Crystallography Open Database"}, "values": {"sites": {"Sc1": {"Vzz_1e21_V_per_m2": 0.95, "asymmetry": 0.0, "isotope": "45Sc", "quadrupole_coupling_size_MHz": 5.06, "highest_NQR_line_MHz": 1.08}, "Sc2": {"Vzz_1e21_V_per_m2": -0.81, "asymmetry": 0.0, "isotope": "45Sc", "quadrupole_coupling_size_MHz": 4.32, "highest_NQR_line_MHz": 0.925}, "Au": {"Vzz_1e21_V_per_m2": 8.79, "asymmetry": 0.0, "Vzz_axis": "along c", "isotope": "197Au", "quadrupole_coupling_size_MHz": 116, "highest_NQR_line_MHz": 58.1}, "Si": {"Vzz_1e21_V_per_m2": 3.98, "asymmetry": 0.0}}}, "ground_state": {"method": "r²SCAN", "program": "dft", "energy_above_hull_meV_per_atom": 0, "magnetic_order": "none"}, "notes_on_the_results": {"notes": ["By Löwdin's projections in the DFT code, Au's d orbitals hold 9.52 electrons, and dxy + dx²−y² − (dxz + dyz)/2 − dz² is −0.09, with z along the axis of Vzz. These counts move charge from anions to cations, so they compare only between sites with like neighbours, and to about 0.03 electron. A positive imbalance makes Vzz more positive, but uneven p orbitals, which aren't counted, often outweigh it.", "The gradient at Au is less sure than the known error says. Those of linear gold(I) were 11 to 38% too small, and those of square-planar gold(III) up to 1.9 mm/s off, most of all where the measured one is near zero.", "At Sc1, Sc2 and Si, a coarser mesh of k-points may change the gradient by up to a quarter, or by 0.04 × 10²¹ V/m² where it is small.", "The remaining notes are on the crystal's structure and ground state.", "Spin–orbit coupling takes the ground state's density of states at the Fermi level from 0.12 to 0.15 per eV per atom."]}, "run_times": {"this_property": ["r²SCAN single point with electric field gradients (6 atoms, 4,332 k-points): 47 s on 4 vCPUs (Intel Xeon).", "r²SCAN single point with electric field gradients on a coarser k-mesh as a check (6 atoms, 2,250 k-points): 57 s on 4 vCPUs (Intel Xeon).", "r²SCAN single point (6 atoms, 1,008 k-points): 9 s on 4 vCPUs (AMD EPYC).", "Together these used 7.5 vCPU-minutes."]}}